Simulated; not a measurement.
{"formula": "C13H18N2O4", "space_group": "P-1", "property": "Bader charges", "method": {"name": "r²SCAN+rVV10, with Bader's analysis of the density", "program": "our DFT code", "known_error": "In our tests on over 100 crystals, our DFT code's and VASP's mean charges of an element differed by 0.01 e in the median, and by about 0.3 e at most, in perchlorates, where our DFT code's match a calculation with all the electrons."}, "notes": ["Sites are numbered by element in the order of the structure's list, and are given only where an element's atoms differ by 0.05 e or more.", "A Bader charge is not an oxidation state: in a salt it's usually smaller, and in an alloy it also counts how the atoms share the space.", "Our own script averages the atoms' charges, and gives any maximum of the density on a bond between two like atoms of a non-metal or metalloid to those atoms.", "The remaining notes are on the crystal's structure and ground state.", "In a crystal of molecules, the gap in r²SCAN+rVV10 was typically 35 to 45% narrower than by G₀W₀ in our tests."], "structure": {"cell": {"a": 8.824, "b": 9.29, "c": 9.386, "alpha": 108.34, "beta": 104.69, "gamma": 103.35}, "sites": [["C", "2i", 0.0138, 0.4909, 0.1809], ["C", "2i", 0.0566, 0.6726, 0.8941], ["C", "2i", 0.0865, 0.4114, 0.8343], ["C", "2i", 0.2014, 0.4561, 0.5312], ["C", "2i", 0.2087, 0.1752, 0.4762], ["C", "2i", 0.2578, 0.4913, 0.9285], ["C", "2i", 0.2781, 0.6219, 0.5975], ["C", "2i", 0.2905, 0.3547, 0.5564], ["C", "2i", 0.3194, 0.6553, 1.0007], ["C", "2i", 0.4459, 0.6913, 0.6952], ["C", "2i", 0.4654, 0.4093, 0.2757], ["C", "2i", 0.4585, 0.4248, 0.6544], ["C", "2i", 0.4704, 0.131, 0.2363], ["H", "2i", 0.0137, 0.2469, 0.1132], ["H", "2i", 0.1043, 0.8012, 0.2945], ["H", "2i", 0.097, 0.1844, 0.7768], ["H", "2i", 0.0704, 0.4037, 0.4572], ["H", "2i", 0.0763, 0.1395, 0.4588], ["H", "2i", 0.1454, 0.5468, 0.2511], ["H", "2i", 0.2086, 0.6996, 0.5749], ["H", "2i", 0.219, 0.1295, 0.3575], ["H", "2i", 0.2673, 0.1153, 0.5453], ["H", "2i", 0.2691, 0.8702, 0.0422], ["H", "2i", 0.2913, 0.1017, 0.9434], ["H", "2i", 0.3245, 0.0451, 0.7835], ["H", "2i", 0.3387, 0.4213, 0.9427], ["H", "2i", 0.3351, 0.3555, 0.1997], ["H", "2i", 0.372, 0.8721, 0.4867], ["H", "2i", 0.3987, 0.9076, 0.3408], ["H", "2i", 0.4492, 0.7225, 0.0739], ["H", "2i", 0.4697, 0.6522, 0.3265], ["O", "2i", 0.2681, 0.1095, 0.8388], ["O", "2i", 0.3258, 0.834, 0.3697], ["O", "2i", 0.3332, 0.0687, 0.1204], ["O", "2i", 0.461, 0.9517, 0.701], ["N", "2i", 0.0217, 0.2513, 0.7639], ["N", "2i", 0.2201, 0.7442, 0.9835]], "relaxed_in": "r²SCAN+rVV10", "starting_structure": "a measured one from the Crystallography Open Database"}, "values": {"mean_charges_e": {"C": 0.23, "H": 0.27, "O": -1.27, "N": -1.37}, "charges_of_unlike_sites_e": {"C1": 0.02, "C2": 0.47, "C3": 0.6, "C4": -0.04, "C5": -0.02, "C6": 0.02, "C7": -0.04, "C8": -0.01, "C9": 0.46, "C10": -0.03, "C11": -0.04, "C12": -0.04, "C13": 1.68, "H1": 0.1, "H2": 0.51, "H3": 0.51, "H4": 0.04, "H5": 0.02, "H6": 0.11, "H7": 0.05, "H8": 0.04, "H9": 0.03, "H10": 0.55, "H11": 0.63, "H12": 0.62, "H13": 0.09, "H14": 0.05, "H15": 0.62, "H16": 0.62, "H17": 0.13, "H18": 0.08}, "mean_basin_volumes_Å3": {"C": 9.8, "H": 4.9, "O": 18.2, "N": 15.9}}, "ground_state": {"method": "r²SCAN+rVV10", "program": "our DFT code", "energy_above_hull_meV_per_atom": 116, "magnetic_order": "none"}, "notes_on_the_results": {"notes": ["The basins leave out 4% of the cell, where the density is under 0.001 electrons per bohr³.", "The remaining notes are on the crystal's structure and ground state.", "Its volume ends 5% smaller than in the measured structure from which it began. The calculation leaves out thermal and zero-point expansion."]}, "run_times": {"this_property": ["Our DFT code, r²SCAN+rVV10 single point with Bader charges (74 atoms, 80 k-points): 62 s on 16 vCPUs (Intel Xeon)."]}}